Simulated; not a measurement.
{"formula": "PbO", "space_group": "Pbcm", "property": "point defect", "of": {"defect": "interstitial O"}, "method": {"name": "HSE06 supercell at one k-point, with the atoms held where r²SCAN+rVV10 left them after a search in PBEsol, and corrected for its size", "program": "VASP 6.6.1, with our DFT code for the band gap and the permittivities, and pydefect 0.10.1 for the correction", "known_error": "This sort of defect wasn't checked systematically, but donors' levels deeper than 0.1 eV were 0.3 eV from measured ones on average, and anion vacancies' 0.5 eV."}, "notes": ["Charges from +2 to −2 were calculated, in a supercell of 64 atoms whose images lie 11.1 Å apart. There, at one mean-value k-point, away from Γ, VASP relaxed 18 defect structures with PBEsol, and then, with r²SCAN+rVV10, the best at each charge that the defect held. A relaxation stops, often at its first step in the second functional, once it is predicted to gain under 4 meV more in the first or 8 meV in the second, and that gain is counted. One that runs out of steps may have up to 50 meV left. The size correction (after Kumagai and Oba) uses a static permittivity of 9 to over 200 by axis.", "Only the nearest neighbours are listed, so longer bonds may be left out.", "In such a compound of Pb, HSE06's gap may be too wide as well as too narrow, and the levels' depths err with it.", "The remaining notes are on the crystal's structure and ground state.", "The crystal's relaxation began in space group Pca2_1 with 8 atoms in the primitive cell, and ended within 0.03 Å of the higher symmetry of space group Pbcm.", "The gap in r²SCAN+rVV10 is typically 20 to 30% too narrow, by our tests.", "With spin–orbit coupling a gap in r²SCAN+rVV10 is usually too narrow, so it needn't be nearer the real one than the gap without."], "structure": {"cell": {"a": 5.93, "b": 5.508, "c": 4.706}, "sites": [["Pb", "4d", 0.2298, 0.0109, 0.25], ["O", "4d", 0.1329, 0.407, 0.25]], "relaxed_in": "r²SCAN+rVV10", "starting_structure": "a calculated one from the Materials Project"}, "values": {"host_band_gap_eV": 2.96, "stable_charges": [2, 0, -2], "transition_levels": [{"charges": "+2/0", "above_valence_band_eV": 0.69, "below_conduction_band_eV": 2.26}, {"charges": "0/-2", "above_valence_band_eV": 1.88, "below_conduction_band_eV": 1.07}]}, "ground_state": {"method": "r²SCAN+rVV10", "program": "our DFT code", "energy_above_hull_meV_per_atom": 0, "magnetic_order": "none"}, "notes_on_the_results": {"notes": ["VASP then ran HSE06 on six of the defect's structures and on the perfect cell, with the atoms held. Those are the states that were stable in r²SCAN or might become so, and the hybrid hasn't tested any other charge. The valence-band top is the perfect cell's highest level, moved by r²SCAN's step from its k-point to the true top, and the gap of 3.0 eV is HSE06's by our DFT code. These values leave out spin–orbit coupling, which narrows the ground state's gap by 0.12 eV.", "As the Fermi level rises through the gap, the defect's charge goes from +2 to 0, then −2. (+2/0) lies 0.69 eV above the valence-band top and 2.26 eV below the conduction-band bottom. It takes more than one electron at once (negative U), and there the charge +1 lies 0.29 eV higher. (0/−2) lies 1.88 eV above the valence-band top and 1.07 eV below the conduction-band bottom. It takes more than one electron at once (negative U), and there the charge −1 lies 0.27 eV higher.", "Counting from the valence-band top, the study from r²SCAN+rVV10's energies, in the same gap, has (+2/0) at 0.65 eV; (0/−2) at 1.77 eV.", "At a charge of −2, it has 4 Pb at 2.34 Å and 2 O at 2.80 Å. At a charge of 0, it has 1 Pb at 2.02 Å. At a charge of +2, it has 2 Pb at 2.18 Å."]}, "run_times": {"this_property": ["Our DFT code, r²SCAN single point, 2 runs (8 atoms): 5 s (72 k-points) and 8 s (240 k-points) on 4 vCPUs (AMD EPYC 9R45).", "Our DFT code, r²SCAN single point with band energies, 4 runs (8 atoms): from 6 s (72 k-points, bands at 15 k-points) to 11 s (72 k-points, bands at 91 k-points) on 4 vCPUs, summing to 37 s.", "Our DFT code, r²SCAN single point with band energies (8 atoms, 72 k-points, bands at 49 k-points): 4 s on 16 vCPUs (AMD EPYC).", "Our DFT code, HSE06 single point with band energies (8 atoms, 64 k-points, bands at 5 k-points): 53 s on 16 vCPUs (AMD EPYC).", "Our DFT code, r²SCAN DFPT Γ-point phonons, permittivity and Born charges with their ground state (8 atoms, 96 k-points, further k-points of its own for the field's response): 1.8 min on 4 vCPUs (Intel Xeon Platinum 8375C).", "Our DFT code, r²SCAN DFPT Γ-point phonons with their ground state (8 atoms, 384 k-points): 72 s on 4 vCPUs (AMD EPYC 9R45).", "pydefect, finite-size charge corrections, 29 runs: 2 to 12 s each on 4 vCPUs, summing to 1.9 min.", "Its runs, timed or not, include those on the perfect crystal, and the semilocal search for the defect's structures."]}}